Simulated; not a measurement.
{"series": "dissociative adsorption, as the cover of the other sites changes (reaction: SiH₄(g) → SiH₃* + H*; crystal: Ge; face: (001)-2×1; at the two atoms of one dimer (bare Ge and bare Sn))", "what_changes": "the cover of the other sites", "about": "These values are gathered from the members' own records, and the series may have further members that aren't given here. A pair of members is compared in the methods that have both. The methods disagree on it if two put it in opposite orders, each by more than any stated margin, and it's otherwise too close to tell if one is within that margin. Signs are counted likewise. A percentage is null where the mean size is within the margin. Agreement between methods doesn't show that they're right.", "quantities": [{"quantity": "the adsorption energy, in eV", "methods_and_checks": [{"for": ["H"], "about": "Plane-wave PAW DFT on slabs in the DFT code, with no zero-point terms. A learned potential proposed the structures, r²SCAN+rVV10 converged them, and any other method is a single point on those. This sort of step missed our check against measurements. Against 3 measured activation energies of hydrides' and HCl's sticking on Si(001) and Ge(001), with zero-point terms added and the lowest of our mechanisms for each, r²SCAN+rVV10 was off by 0.33 eV on average (98% of their mean size), and too low in each. On the same structures the error was 0.26 eV (77%) in HSE06-D3(BJ), 0.21 eV (62%) in rev-vdW-DF2, 0.19 eV (57%) in RPBE. An apparent activation energy of sticking is only a rough measure of the saddle's energy from the gas. RPBE has no dispersion term, so can put a state that dispersion binds, as it does a large adsorbed molecule, far too high. The methods' agreement is therefore also counted without it. A value “on a cluster” is a hybrid's on the slab, corrected to the named method on a cluster that is cut from it, and so isn't independent of that hybrid's."}, {"for": ["none"], "about": "Plane-wave PAW DFT on slabs in the DFT code, with no zero-point terms. A learned potential proposed the structures, r²SCAN+rVV10 converged them, and any other method is a single point on those. This sort of step missed our check against measurements. Against 3 measured activation energies of hydrides' and HCl's sticking on Si(001) and Ge(001), with zero-point terms added and the lowest of our mechanisms for each, r²SCAN+rVV10 was off by 0.33 eV on average (98% of their mean size), and too low in each. On the same structures the error was 0.26 eV (77%) in HSE06-D3(BJ), 0.21 eV (62%) in rev-vdW-DF2, 0.19 eV (57%) in RPBE. An apparent activation energy of sticking is only a rough measure of the saddle's energy from the gas. RPBE has no dispersion term, so can put a state that dispersion binds, as it does a large adsorbed molecule, far too high. The methods' agreement is therefore also counted without it."}], "members": [{"member": "H", "r²SCAN+rVV10": -0.3, "HSE06-D3(BJ)": -0.4, "rev-vdW-DF2": -0.25, "RPBE": 0.08, "ωB97M-V on a cluster": -0.36}, {"member": "none", "r²SCAN+rVV10": -0.34, "HSE06-D3(BJ)": -0.41, "rev-vdW-DF2": -0.26, "RPBE": 0.09}], "agreement": {"margin": 0.03, "all methods but RPBE and ωB97M-V on a cluster": {"on_each_member's_sign": {"agree": 2, "disagree": 0}, "on_each_pair's_order": {"agree": 0, "disagree": 0, "too_close_to_tell": 1}}, "all methods": {"on_each_member's_sign": {"agree": 0, "disagree": 2}, "on_each_pair's_order": {"agree": 0, "disagree": 0, "too_close_to_tell": 1}}, "HSE06-D3(BJ) against r²SCAN+rVV10": {"on_each_member's_sign": {"agree": 2, "disagree": 0}, "on_each_pair's_order": {"agree": 0, "disagree": 0, "too_close_to_tell": 1}, "mean_difference": -0.085, "mean_absolute_difference_as_percent_of_the_mean_size": 26.6, "mean_absolute_difference_in_changes_between_members_as_percent_of_their_mean_size": 75.0}, "rev-vdW-DF2 against r²SCAN+rVV10": {"on_each_member's_sign": {"agree": 2, "disagree": 0}, "on_each_pair's_order": {"agree": 0, "disagree": 0, "too_close_to_tell": 1}, "mean_difference": 0.065, "mean_absolute_difference_as_percent_of_the_mean_size": 20.3, "mean_absolute_difference_in_changes_between_members_as_percent_of_their_mean_size": 75.0}, "RPBE against r²SCAN+rVV10": {"on_each_member's_sign": {"agree": 0, "disagree": 2}, "on_each_pair's_order": {"agree": 0, "disagree": 0, "too_close_to_tell": 1}, "mean_difference": 0.405, "mean_absolute_difference_as_percent_of_the_mean_size": 126.6, "mean_absolute_difference_in_changes_between_members_as_percent_of_their_mean_size": 125.0}}}, {"quantity": "the reaction energy, in eV", "methods_and_checks": [{"for": ["H"], "about": "Plane-wave PAW DFT on slabs in the DFT code, with no zero-point terms. A learned potential proposed the structures, r²SCAN+rVV10 converged them, and any other method is a single point on those. This sort of step missed our check against measurements. Against 3 measured activation energies of hydrides' and HCl's sticking on Si(001) and Ge(001), with zero-point terms added and the lowest of our mechanisms for each, r²SCAN+rVV10 was off by 0.33 eV on average (98% of their mean size), and too low in each. On the same structures the error was 0.26 eV (77%) in HSE06-D3(BJ), 0.21 eV (62%) in rev-vdW-DF2, 0.19 eV (57%) in RPBE. An apparent activation energy of sticking is only a rough measure of the saddle's energy from the gas. RPBE has no dispersion term, so can put a state that dispersion binds, as it does a large adsorbed molecule, far too high. The methods' agreement is therefore also counted without it. A value “on a cluster” is a hybrid's on the slab, corrected to the named method on a cluster that is cut from it, and so isn't independent of that hybrid's."}, {"for": ["none"], "about": "Plane-wave PAW DFT on slabs in the DFT code, with no zero-point terms. A learned potential proposed the structures, r²SCAN+rVV10 converged them, and any other method is a single point on those. This sort of step missed our check against measurements. Against 3 measured activation energies of hydrides' and HCl's sticking on Si(001) and Ge(001), with zero-point terms added and the lowest of our mechanisms for each, r²SCAN+rVV10 was off by 0.33 eV on average (98% of their mean size), and too low in each. On the same structures the error was 0.26 eV (77%) in HSE06-D3(BJ), 0.21 eV (62%) in rev-vdW-DF2, 0.19 eV (57%) in RPBE. An apparent activation energy of sticking is only a rough measure of the saddle's energy from the gas. RPBE has no dispersion term, so can put a state that dispersion binds, as it does a large adsorbed molecule, far too high. The methods' agreement is therefore also counted without it."}], "members": [{"member": "H", "r²SCAN+rVV10": -1.33, "HSE06-D3(BJ)": -1.44, "rev-vdW-DF2": -0.93, "RPBE": -0.6, "ωB97M-V on a cluster": -1.45}, {"member": "none", "r²SCAN+rVV10": -1.21, "HSE06-D3(BJ)": -1.27, "rev-vdW-DF2": -0.84, "RPBE": -0.56}], "agreement": {"margin": 0.03, "all methods but RPBE and ωB97M-V on a cluster": {"on_each_member's_sign": {"agree": 2, "disagree": 0}, "on_each_pair's_order": {"agree": 1, "disagree": 0}}, "all methods": {"on_each_member's_sign": {"agree": 2, "disagree": 0}, "on_each_pair's_order": {"agree": 1, "disagree": 0}}, "HSE06-D3(BJ) against r²SCAN+rVV10": {"on_each_member's_sign": {"agree": 2, "disagree": 0}, "on_each_pair's_order": {"agree": 1, "disagree": 0}, "mean_difference": -0.085, "mean_absolute_difference_as_percent_of_the_mean_size": 6.7, "mean_absolute_difference_in_changes_between_members_as_percent_of_their_mean_size": 41.7}, "rev-vdW-DF2 against r²SCAN+rVV10": {"on_each_member's_sign": {"agree": 2, "disagree": 0}, "on_each_pair's_order": {"agree": 1, "disagree": 0}, "mean_difference": 0.385, "mean_absolute_difference_as_percent_of_the_mean_size": 30.3, "mean_absolute_difference_in_changes_between_members_as_percent_of_their_mean_size": 25.0}, "RPBE against r²SCAN+rVV10": {"on_each_member's_sign": {"agree": 2, "disagree": 0}, "on_each_pair's_order": {"agree": 1, "disagree": 0}, "mean_difference": 0.69, "mean_absolute_difference_as_percent_of_the_mean_size": 54.3, "mean_absolute_difference_in_changes_between_members_as_percent_of_their_mean_size": 66.7}}}]}